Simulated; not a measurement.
{"series": "Reduction of Mo(V) with n × chloride, at a net charge of −2, to Mo(IV), with a proton for each electron", "what_changes": "the number of ligands, n", "about": "These values are gathered from the members' own records, and the series may have further members that aren't given here. A pair of members is compared in the methods that have both. The methods disagree on it if two put it in opposite orders, each by more than any stated margin, and it's otherwise too close to tell if one is within that margin. Signs are counted likewise. A percentage is null where the mean size is within the margin. Agreement between methods doesn't show that they're right.", "quantities": [{"quantity": "standard potential against the hydrogen electrode, in V, with 12 outer waters", "methods_and_checks": ["Single points in def2-TZVPD and SMD water, with any CCSD(T) in a local approximation (DLPNO) and near its basis limit, on B3LYP-D4's structures and vibrations of the lowest forms that a learned potential proposed, at 25 °C. Any CCSD(T) has ωB97M-V's outer waters. All methods share their arrangements, which scatter by about 6 kJ/mol a solute, so small differences between members may be chance. Against 76 potentials that were measured, or follow from measured constants, ωB97M-V's values with 12 outer waters were 0.20 V off on average (34% of their mean size), with a mean error of +0.12. The other methods' average misses were: PBE0-D3(BJ) 0.19, r²SCAN-D4 0.31, CCSD(T) 0.08 (on 12). Between like-charged cases that differ only in the ion or the ligand, the 104 changes were off by 35% of their measured mean size, and 96% of the 83 of 0.2 V or more had the right sign. Within one oxidation state, the 46 changes were off by 14% of their measured mean size, and 100% of the 35 of 0.2 V or more had the right sign. The check of ωB97M-V, whose marks were 0.3 V, 50% and 85%, was passed."], "members": [{"member": "n = 1", "note": "[MoO₂Cl(OH)₂]²⁻ + H₂O + H⁺ + e⁻ ⇌ [MoCl(OH)₅]²⁻.", "ωB97M-V": 0.13, "PBE0-D3(BJ)": -0.12, "r²SCAN-D4": -0.33}, {"member": "n = 2", "note": "[MoOCl₂(OH)₃]²⁻ + H⁺ + e⁻ ⇌ [MoCl₂(OH)₄]²⁻.", "ωB97M-V": 0.02, "PBE0-D3(BJ)": -0.09, "r²SCAN-D4": -0.35}], "agreement": {"margin": 0.05, "all methods": {"on_each_member's_sign": {"agree": 0, "disagree": 1, "too_close_to_tell": 1}, "on_each_pair's_order": {"agree": 0, "disagree": 0, "too_close_to_tell": 1}}, "PBE0-D3(BJ) against ωB97M-V": {"on_each_member's_sign": {"agree": 0, "disagree": 1, "too_close_to_tell": 1}, "on_each_pair's_order": {"agree": 0, "disagree": 0, "too_close_to_tell": 1}, "mean_difference": -0.18, "mean_absolute_difference_as_percent_of_the_mean_size": 240.0, "mean_absolute_difference_in_changes_between_members_as_percent_of_their_mean_size": 127.3}, "r²SCAN-D4 against ωB97M-V": {"on_each_member's_sign": {"agree": 0, "disagree": 1, "too_close_to_tell": 1}, "on_each_pair's_order": {"agree": 0, "disagree": 0, "too_close_to_tell": 1}, "mean_difference": -0.415, "mean_absolute_difference_as_percent_of_the_mean_size": 553.3, "mean_absolute_difference_in_changes_between_members_as_percent_of_their_mean_size": 81.8}}}, {"quantity": "standard potential against the hydrogen electrode, in V, with no outer waters", "methods_and_checks": ["Single points in def2-TZVPD and SMD water, with any CCSD(T) in a local approximation (DLPNO) and near its basis limit, on B3LYP-D4's structures and vibrations of the lowest forms that a learned potential proposed, at 25 °C. Each species' form was chosen by ωB97M-V, allowing for outer waters, and so needn't be its lowest without them, or in another method. Against 76 potentials that were measured, or follow from measured constants, ωB97M-V's values with no outer waters were 0.47 V off on average (83% of their mean size), with a mean error of +0.43. The other methods' average misses were: PBE0-D3(BJ) 0.36, r²SCAN-D4 0.27, LC-ωPBE-D3(BJ) 0.44, CCSD(T) 0.29 (on 12). Between like-charged cases that differ only in the ion or the ligand, the 104 changes were off by 29% of their measured mean size, and 99% of the 83 of 0.2 V or more had the right sign. Within one oxidation state, the 46 changes were off by 18% of their measured mean size, and 100% of the 35 of 0.2 V or more had the right sign. The check of ωB97M-V, whose marks were 0.3 V, 50% and 85%, was missed."], "members": [{"member": "n = 1", "note": "[MoO₂Cl(OH)₂]²⁻ + H₂O + H⁺ + e⁻ ⇌ [MoCl(OH)₅]²⁻.", "ωB97M-V": -0.2, "PBE0-D3(BJ)": -0.38, "r²SCAN-D4": -0.6, "LC-ωPBE-D3(BJ)": -0.13}, {"member": "n = 2", "note": "[MoOCl₂(OH)₃]²⁻ + H⁺ + e⁻ ⇌ [MoCl₂(OH)₄]²⁻.", "ωB97M-V": 0.01, "PBE0-D3(BJ)": -0.1, "r²SCAN-D4": -0.39, "LC-ωPBE-D3(BJ)": 0.08}], "agreement": {"margin": 0.05, "all methods": {"on_each_member's_sign": {"agree": 1, "disagree": 1}, "on_each_pair's_order": {"agree": 1, "disagree": 0}}, "PBE0-D3(BJ) against ωB97M-V": {"on_each_member's_sign": {"agree": 1, "disagree": 0, "too_close_to_tell": 1}, "on_each_pair's_order": {"agree": 1, "disagree": 0}, "mean_difference": -0.145, "mean_absolute_difference_as_percent_of_the_mean_size": 138.1, "mean_absolute_difference_in_changes_between_members_as_percent_of_their_mean_size": 33.3}, "r²SCAN-D4 against ωB97M-V": {"on_each_member's_sign": {"agree": 1, "disagree": 0, "too_close_to_tell": 1}, "on_each_pair's_order": {"agree": 1, "disagree": 0}, "mean_difference": -0.4, "mean_absolute_difference_as_percent_of_the_mean_size": 381.0, "mean_absolute_difference_in_changes_between_members_as_percent_of_their_mean_size": 0.0}, "LC-ωPBE-D3(BJ) against ωB97M-V": {"on_each_member's_sign": {"agree": 1, "disagree": 0, "too_close_to_tell": 1}, "on_each_pair's_order": {"agree": 1, "disagree": 0}, "mean_difference": 0.07, "mean_absolute_difference_as_percent_of_the_mean_size": 66.7, "mean_absolute_difference_in_changes_between_members_as_percent_of_their_mean_size": 0.0}}}]}